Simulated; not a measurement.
{"formula": "Li3Co(CO3)(PO4)", "space_group": "P2_1/m", "property": "relaxed structure and formation energy", "method": {"name": "r²SCAN+U (U = 2.3 eV on Co)", "program": "dft", "known_error": "On oxides and halides with a U in our tests, it missed measured formation enthalpies by 0.03 eV per atom and volumes by 1% on average. Its competing phases and elements may have used any of our builds. Put on one zero, their energies agreed within 0.13 meV per atom in nine of ten, but about one magnetic run in fifty ended in another state."}, "notes": ["A learned potential took the relaxation's first steps, and DFT finished it. No distortion of lower symmetry was looked for, except any that an order of spins or orbitals brings, so the crystal may be unstable against one.", "The hull is built from a list of measured and predicted phases of these elements, in the same method. Most of those were relaxed by a learned potential and then loosely by DFT, which in a few left the potential's cell as it was.", "The energies of the metals with a U, and of O₂, F₂ and Cl₂, each have a shift that is fitted to measured formation enthalpies.", "A label such as Li1 counts that element's sites, in the structure's order.", "The formation energy is relative to bcc Li, Co's fitted energy, graphite, black P (measured enthalpies usually start from red P or else from white P, which lies higher) and O₂'s fitted energy.", "Its gap is called direct or indirect in the zone of the magnetic cell, which is twice as large as the crystal's primitive cell and folds its bands.", "In our tests on oxides, the gap in r²SCAN with a U missed measured ones by 0.5 eV on average, and was about as often too wide as too narrow.", "r²SCAN+U can choose the wrong magnetic order, or give one to a crystal that really has none."], "caution": "Some of these results are doubtful; see the notes after them.", "structure": {"cell": {"a": 4.926, "b": 6.35, "c": 8.402, "beta": 96.49}, "sites": [["Li", "2e", 0.2004, 0.25, 0.1036], ["Li", "4f", 0.2669, 0.5153, 0.7269], ["Co", "2e", 0.784, 0.25, 0.6688], ["C", "2e", 0.6706, 0.25, 0.9599], ["P", "2e", 0.2649, 0.25, 0.4095], ["O", "2e", 0.1614, 0.25, 0.5734], ["O", "2e", 0.4872, 0.25, 0.8361], ["O", "2e", 0.5817, 0.25, 0.4322], ["O", "2e", 0.5996, 0.25, 0.1023], ["O", "2e", 0.9207, 0.25, 0.933], ["O", "4f", 0.1585, 0.062, 0.3031]], "relaxed_in": "r²SCAN+U (U = 2.3 eV on Co)", "before_relaxation": {"source": "a calculated one from the Materials Project", "space_group": "P2_1/m", "cell": {"a": 5.001, "b": 6.431, "c": 8.485, "beta": 96.24}, "sites": [["Li", "2e", 0.2059, 0.25, 0.1044], ["Li", "4f", 0.2681, 0.5156, 0.7259], ["Co", "2e", 0.7876, 0.25, 0.6678], ["C", "2e", 0.6778, 0.25, 0.9591], ["P", "2e", 0.267, 0.25, 0.4112], ["O", "2e", 0.1639, 0.25, 0.5756], ["O", "2e", 0.4962, 0.25, 0.8353], ["O", "2e", 0.5816, 0.25, 0.433], ["O", "2e", 0.6063, 0.25, 0.1015], ["O", "2e", 0.9271, 0.25, 0.932], ["O", "4f", 0.1615, 0.0623, 0.3056]]}}, "values": {"formation_energy_eV_per_atom": -2.172, "energy_above_hull_meV_per_atom": 52, "band_gap_eV": 3.77, "gap_is_direct": false, "least_direct_gap_eV": 3.81, "density_g_per_cm3": 2.99, "volume_Å3_per_atom": 10.04, "magnetic_order": "antiferromagnetic", "kind_of_order_is_decided_in_this_method": true, "net_moment_μB_per_formula_unit": 0.0, "dimensions_of_bonding": 3, "is_polar": false, "nearest_neighbours_Å": {"C–O": 1.28, "P–O": 1.52, "Li–O": 1.87, "Co–O": 2.01}, "neighbours": {"Li1": "4 O (1 at 1.87, 1 at 1.97 and 2 at 2.09 Å) [LiO₄, with angles of 70, 101, 119 and 130°; 1 more O at 2.79 Å]", "Li2": "5 O at 2.10 to 2.19 Å", "Co": "6 O at 2.01 to 2.25 Å [CoO₆ octahedron, uneven bonds, angles 60 to 109°]", "C": "3 O (2 at 1.28 and 1 at 1.30 Å)", "P": "4 O (1 at 1.52 and 3 at 1.55 Å)", "O1, O3 and O6": "1 P at 1.52 to 1.55 Å, 1 Co at 2.01 to 2.12 Å and 2 Li at 2.09 to 2.19 Å", "O2": "1 C at 1.30 Å, 1 Co at 2.14 Å and 2 Li at 2.15 Å", "O4": "1 C at 1.28 Å and 3 Li (1 at 1.97 and 2 at 2.12 Å)", "O5": "1 C at 1.28 Å, 1 Li at 1.87 Å and 1 Co at 2.25 Å"}, "shortest_distances_of_other_pairs_Å": {"Li–Co": 2.91, "Li–Li": 2.98}, "lowest_mixture_of_other_formulas": [{"formula": "Li3PO4", "space_group": "Pmn2_1", "share_of_atoms": 0.615, "formation_energy_eV_per_atom": -2.662, "structure_is_from": "the Materials Project"}, {"formula": "CoCO3", "space_group": "R-3c", "share_of_atoms": 0.385, "formation_energy_eV_per_atom": -1.523, "structure_is_from": "the Materials Project"}], "energy_above_that_mixture_meV_per_atom": 52}, "notes_on_the_results": {"notes": ["Through its 4 O, Li1 shares an edge with 1 P, and corners with 4 Li (Li–O–Li 100 to 103°), 3 Co and 2 C. Through its 5 O, Li2 shares edges with 2 Li and 1 Co, and corners with 2 Li (Li–O–Li 100 to 103°), 2 Co, 2 C and 3 P. Through its 6 O, Co shares edges with 2 Li and 1 C, and corners with 7 Li and 4 P. Through its 3 O, C shares an edge with 1 Co, and corners with 6 Li. Through its 4 O, P shares an edge with 1 Li, and corners with 6 Li and 4 Co.", "No other structure of this formula was found to lie lower.", "Occupations of the d shells' natural orbitals, out of 1 for each spin, with U = 2.3 eV on Co: Co, majority 1.00 × 4, 0.99 and minority 1.00, 0.99, 0.12, 0.10, 0.03.", "The electrons with a U may settle in several states, and this is the lowest that a search found in this cell."]}, "run_times": {"relaxation_and_ground_state": ["The learned potential PET-OMat, first guess at the structure, which DFT may not use (26 atoms): 12 s on 4 vCPUs (AMD EPYC).", "r²SCAN+U single point, 8 runs (26 atoms): from 20 s (24 k-points, light settings) to 90 s (36 k-points, spin-polarised) on 4 vCPUs (Intel Xeon), summing to 6.6 min.", "r²SCAN+U single point, 11 runs (spin-polarised, light settings): from 11 s to 35 s (both of those: 52 atoms, 15 k-points) on 16 vCPUs, summing to 4.3 min.", "r²SCAN+U search for the lowest filling of the orbitals (26 atoms, 12 k-points, spin-polarised, light settings): 4.9 min on 4 vCPUs (Intel Xeon).", "r²SCAN+U search for the lowest filling of the orbitals (52 atoms, 9 k-points, spin-polarised, light settings): 70 s on 16 vCPUs (Intel Xeon).", "r²SCAN+U relaxation, 4 runs (spin-polarised): from 50 s (26 atoms, 36 k-points, 7 steps) to 15 min (52 atoms, 72 k-points, 9 steps) on 16 vCPUs (Intel Xeon), summing to 24 min.", "r²SCAN+U single point with band energies, 2 runs (52 atoms, 72 k-points, spin-polarised): 3.0 min (bands at 68 k-points) and 3.8 min (bands at 81 k-points) on 16 vCPUs (Intel Xeon).", "Together these used 10 vCPU-hours."]}}